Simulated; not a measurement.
{"film": "amorphous In–Ga–Zn oxide (In:Ga:Zn = 2:1:1)", "defect": "one H in an oxygen vacancy", "method": "Plane-wave PAW DFT in VASP 6.6.1, with the potentials In_d, Ga_d_GW, Zn, O and H, at 450 eV, in a periodic amorphous cell of about 72 metal atoms, made self-consistent at the one k-point (¼, ¼, ¼). Each run begins with a rough one in PBEsol, which in a charged cell gives a BRMIX warning, as it starts from neutral atoms. Every run is a single point at a structure that r²SCAN relaxed in our DFT code, in a cell that a learned potential had quenched. A defect's structure is a minimum from a search about one site. It needn't be the lowest there, nor its charge the stable one. The cell has one defect for about 100 O, and a uniform background cancels any charge. Its O are matched to the perfect film's by the least movement, which also names any vacant site, and a distance from the defect is from the nearest of that site and its H. r²SCAN and LAK are meta-GGAs, and HSE06 is a screened hybrid. A quadrupole coupling, as NMR sees it, is C_Q = eQV_zz/h, where V_zz is the largest principal value in size of the electric field gradient at the nucleus, with the atoms at rest and no spin. η is that tensor's asymmetry, from 0 to 1, and near 1 the sign of C_Q means little. Q is 2.85783 for ²H, −25.58 for ¹⁷O, 772 for ¹¹⁵In, 107 for ⁷¹Ga and 122 for ⁶⁷Zn, in mb (Pyykkö, Mol. Phys. 116, 1328, 2018), the last good to 8%. The cores are frozen, so their polarisation is left out. The atoms described are any H, any hydroxyl's O, the nearest metal to any H on metal and, where electrons are trapped, the nearby metal or pair of metals whose spheres gain most s electrons in r²SCAN. Beside an H, those must also match the metals that hold the electrons in our DFT code. If that leaves no O or no metal, the most changed one is added, which is that within 4 Å whose 1s level the defect moves most, up or down. In, Ga and Zn count as bonded to O within 2.65, 2.35 and 2.5 Å, and to H within 2.45, 2.2 and 2.25, and H to O within 1.3.", "film's_making": "The film is modelled by 8 cubic, periodic and stoichiometric cells of 171 atoms, with no surface and no hydrogen of their own. A learned potential cooled each from a melt, at 10 K/ps from 1,900 to 700 K, at no pressure. r²SCAN relaxed the cells to zero pressure, though a cube keeps a shear stress of about 1 GPa, and aged them: it put a vacancy (neutral, and +2) or a proton at each O, or a hydride beside each metal atom, relaxed, undid that and relaxed again, and kept any form that was over 0.04 eV lower with no O–O or metal–metal bond. A wider search can still find lower ones. A sputtered or ALD film isn't made so, and its structure may differ.", "known_errors": "Against PySCF's r²SCAN with all electrons in 11 small molecules, the gradients at In, Ga and Zn were on average 10 to 12% too small with the usual potentials, and 2 to 4% with semicore ones, which free the next s and p shells. With either they were about 4% too small at O, and 3% too large at H. In four cells of amorphous InGaZnO₄, semicore potentials raised In's by 10%, Ga's by 9% and Zn's by 4%. No value here is corrected for that. In five defects' cells with the usual potentials, a cutoff of 600 eV or four k-points moved an element's in r²SCAN by under 1% on average. No larger cell was tried, and no second code has repeated a film.", "lab_check": "Against seven measured couplings of Zn, Ga and O in crystalline oxides and hydroxides, r²SCAN's median miss was 20%, which misses our bar of 15%, LAK's 20% and HSE06's 18%. r²SCAN's were 20 to 26% too small at three Ga, 43% at the one Zn, and up to 17% too large at three O. With semicore potentials, which we tried afterwards, its median miss was 18%. We found none at In or H, or in a film.", "series": "Quadrupole couplings: single H atoms in oxygen vacancies in amorphous In–Ga–Zn oxide (In:Ga:Zn = 2:1:1)", "cell": {"name": "cell 7, site 90", "atoms_with_no_defect": "In36 Ga18 Zn18 O99", "side_Å": 13.11, "film's_density_g/cm³": 6.1}, "charge": "+1", "hydrogen_is": "H on metal", "metals_about_the_vacant_site_in_the_perfect_film": "InGa2", "atoms_within_4_Å_of_the_defect_or_described_below,_by_their_numbers_in_this_cell,_xyz_in_Å": "the vacant site: 0.05 -0.35 -0.02; H 170: 0.00 0.00 0.00; In 9: 1.29 1.00 -0.58; Ga 39: -1.62 -0.36 1.77; Ga 40: 0.98 -2.58 -1.31; O 156: 1.49 -2.63 0.45; O 162: -0.40 -1.42 2.50; O 138: -2.71 -0.81 0.31; O 98: 1.27 -1.23 -2.51; O 152: -1.51 2.33 -0.84; O 73: -1.63 1.46 2.05; Zn 62: -2.79 0.96 -0.86; O 108: 2.93 0.76 0.80; O 96: -0.78 -2.97 -1.61; O 163: 1.00 3.02 0.58; Zn 60: -2.43 -1.86 -1.51; O 74: -2.38 -0.18 -2.33; O 102: 1.01 2.58 -2.11; In 16: -1.05 3.21 0.98; Zn 56: 0.38 -3.17 2.14; O 72: 2.99 1.00 -1.91; Ga 51: -0.73 3.19 -2.25", "nuclei": [{"nucleus": "²H of atom 170", "is": "an H on metal", "neighbours_(and_how_many_O_each_metal_has)": "In at 1.74 Å (4 O); nearest O at 2.84 and 2.90 Å", "C_Q_MHz": {"r²SCAN": 0.064, "LAK": 0.067, "HSE06": 0.065}, "η": {"r²SCAN": 0.1, "LAK": 0.1, "HSE06": 0.1}}, {"nucleus": "¹⁷O of atom 102", "is": "the most changed O within 4 Å", "neighbours_(and_how_many_O_each_metal_has)": "Ga at 1.85 Å (4 O), Zn at 1.90 Å (4 O), In at 2.22 Å (4 O), In at 2.32 Å (6 O)", "from_the_defect_Å": 3.49, "in_the_perfect_film": "Ga at 1.85 Å (4 O), Zn at 1.92 Å (4 O), In at 2.22 Å (5 O), In at 2.27 Å (6 O)", "moved_from_there_Å": 0.15, "in_the_perfect_film_in_r²SCAN": {"C_Q_MHz": 1.19, "η": 0.81}, "C_Q_MHz": {"r²SCAN": 0.62, "LAK": 0.56, "HSE06": 0.62}, "η": {"r²SCAN": 0.77, "LAK": 0.93, "HSE06": 0.82}}, {"nucleus": "¹¹⁵In of atom 9", "is": "the nearest metal to an H on metal", "neighbours": "O at 2.16, 2.16, 2.22 and 2.34 Å; H at 1.74 Å; nearest metal In at 3.15 Å", "from_the_defect_Å": 1.74, "in_the_perfect_film": "O at 2.05, 2.15, 2.16, 2.19 and 2.22 Å; nearest metal In at 3.11 Å", "moved_from_there_Å": 0.18, "in_the_perfect_film_in_r²SCAN": {"C_Q_MHz": -169, "η": 0.52}, "C_Q_MHz": {"r²SCAN": -406, "LAK": -398, "HSE06": -425}, "η": {"r²SCAN": 0.57, "LAK": 0.58, "HSE06": 0.57}}], "other_atoms_within_4_Å": {"columns": "the atom (and its neighbours), its distance from the defect in Å, C_Q in MHz in the perfect film in r²SCAN, the same here in r²SCAN, LAK and HSE06, and η here in r²SCAN", "rows": ["Ga 39 (4 O) 2.43 -16.0 30.5 30.9 31.5 0.84", "Ga 40 (4 O) 2.74 18.5 18.8 18.9 19.5 0.93", "O 156 (InGaZn) 2.74 6.09 5.51 5.09 5.75 0.36", "O 162 (InGaZn) 2.77 5.28 5.12 4.66 5.35 0.65", "O 138 (Ga2Zn2) 2.82 -3.18 3.04 -2.96 3.19 0.99", "O 98 (In2Ga) 2.90 -4.65 -4.00 -3.82 -4.15 0.71", "O 152 (InGaZn) 2.90 2.92 4.64 4.28 4.84 0.26", "O 73 (In2Ga) 3.00 6.00 5.99 5.60 6.27 0.22", "Zn 62 (4 O) 3.08 30.3 34.0 34.6 34.5 0.13", "O 108 (In3) 3.13 -4.88 -4.93 -4.55 -5.23 0.89", "O 96 (InGaZn2) 3.17 2.05 2.91 2.79 3.03 0.34", "O 163 (In3Zn) 3.23 1.55 1.42 1.31 1.46 0.80", "Zn 60 (4 O) 3.27 -32.2 -32.5 -32.6 -34.3 0.83", "O 74 (GaZn2) 3.33 4.74 4.50 4.16 4.64 0.34", "In 16 (5 O, was 6 O) 3.52 256 -203 -202 -213 0.59", "Zn 56 (4 O) 3.57 -19.0 -21.0 -21.2 -21.7 0.90", "O 72 (In3Zn) 3.69 2.61 -2.72 2.55 2.87 1.00", "Ga 51 (4 O) 3.97 -22.7 -17.5 -17.6 -18.4 0.53"]}, "run_times": ["r²SCAN ground state, with core levels and field gradients, in VASP, 2 runs (171 atoms): 533 to 644 s each on 16 vCPUs (Intel Xeon).", "LAK ground state, with core levels and field gradients, in VASP (171 atoms): 884 s on 16 vCPUs (AMD EPYC).", "HSE06 ground state, with core levels and field gradients, in VASP (171 atoms): 3,233 s on 16 vCPUs (AMD EPYC)."]}